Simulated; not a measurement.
{"formula": "Y2Si2O7", "space_group": "C2/m", "property": "surface energy and band edges", "of": {"face": "(1 1 1)", "termination": "O, with YO at 0.70 Å beneath it as cut"}, "method": {"name": "r²SCAN on a slab, with HSE06 for the band edges that are marked so", "program": "dft", "known_error": "In our tests on ten faces, ionisation energies were on average 0.4 eV off in HSE06 and 0.8 in r²SCAN, and up to 1.1 and 1.7 too low (MgO), and seven faces' affinities 0.3 and 0.4 eV off on average, and up to 0.9 and 1.2; the surface energy is untested."}, "notes": ["The band edges are the crystal's own, and leave out the face's states in the gap.", "The cut breaks 4.5 Si–O (1.62 Å) and 4.5 Y–O (2.25 Å) bonds per nm², for the two new faces together.", "The slab is bare and stoichiometric. A learned potential (PET-OMat) chose its cut and starting positions, from which r²SCAN relaxed it, with its middle held. A reconstruction may have been missed.", "The remaining notes are on the crystal's structure and ground state.", "The gap in r²SCAN is typically 20 to 30% too narrow, by our tests."], "caution": "Some of these results are doubtful; see the notes after them.", "structure": {"cell": {"a": 6.884, "b": 8.992, "c": 4.733, "beta": 101.81}, "sites": [["Y", "4g", 0, 0.3066, 0], ["Si", "4i", 0.2178, 0, 0.4127], ["O", "2c", 0, 0, 0.5], ["O", "4i", 0.3798, 0, 0.7143], ["O", "8j", 0.2357, 0.1489, 0.2224]], "relaxed_in": "r²SCAN", "starting_structure": "a measured one from the Crystallography Open Database", "slab": {"atoms": 66, "thickness_A": 19.6, "surface_cell": {"a": 5.66, "b": 7.82, "gamma": 83.5}}}, "values": {"surface_energy_J_per_m2": 1.36, "ionisation_energy_eV": 6.61, "electron_affinity_eV": 1.15, "ionisation_energy_hse06_eV": 7.4, "electron_affinity_hse06_eV": 0.8, "gap_at_face_eV": 4.84, "filled_surface_states_above_valence_top_eV": 0.2, "empty_surface_states_below_conduction_bottom_eV": 0.41, "tensile_surface_stress_averaged_over_directions_N_per_m": -0.1, "outer_atoms_move_out_from_slab_middle_A": {"O": -0.28}}, "ground_state": {"method": "r²SCAN", "program": "dft", "energy_above_hull_meV_per_atom": 0, "magnetic_order": "none"}, "notes_on_the_results": {"notes": ["Relaxing forms new Si–O bonds of 1.64 Å in place of severed ones.", "It moves O atoms by up to 1.6 Å, so the values are of a face that has rearranged, and may no longer end as it was cut."]}, "run_times": {"this_property": ["The learned potential PET-OMat, first guess at the structure, which DFT may not use (11 atoms): 12 s on 4 vCPUs (AMD EPYC).", "The learned potential PET-OMat, screening and relaxations of candidate slabs, 3 runs (at most 128 atoms): from 61 s (1 face) to 8.8 min (14 faces) on 16 vCPUs (Intel Xeon), summing to 12 min.", "r²SCAN relaxation in a fixed cell, 6 runs (cell with vacuum): from 28 s (33 atoms, 12 k-points, 6 steps) to 92 s (66 atoms, 9 k-points, 6 steps) on 16 vCPUs, summing to 5.9 min.", "r²SCAN single point, 6 runs (cell with vacuum): from 6 s (22 atoms, 20 k-points) to 32 s (66 atoms, 12 k-points) on 16 vCPUs (AMD EPYC), summing to 96 s.", "r²SCAN single point, 6 runs: from 7 s (11 atoms, 90 k-points) to 35 s (33 atoms, 15 k-points, cell with vacuum) on 4 vCPUs (Intel Xeon), summing to 99 s.", "r²SCAN single point with band energies, 3 runs (cell with vacuum): from 21 s (33 atoms, 20 k-points, bands at 38 k-points) to 71 s (66 atoms, 12 k-points, bands at 29 k-points) on 16 vCPUs (AMD EPYC), summing to 2.1 min.", "r²SCAN single point with band energies, 2 runs (11 atoms, bands at 1 k-point): 5 s (36 k-points) and 6 s (54 k-points) on 4 vCPUs (Intel Xeon).", "HSE06 single point with band energies (11 atoms, 36 k-points, bands at 2 k-points): 27 s on 16 vCPUs (AMD EPYC).", "HSE06 single point, 3 runs (cell with vacuum): from 60 s (22 atoms, 9 k-points) to 4.8 min (44 atoms, 6 k-points) on 16 vCPUs, summing to 8.0 min.", "Together these used 8.1 vCPU-hours.", "These runs were for 3 cuts of its faces together."]}}